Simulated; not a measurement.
{"formula": "NdAgAs2", "space_group": "P4/nmm", "property": "orbital make-up of the electronic states", "method": {"name": "r²SCAN, with Löwdin's projections of the states", "program": "our DFT code", "known_error": "In our tests on 61 crystals, our DFT code and VASP agreed within 0.05 eV on a centre and 1 point on a share nine times in ten, but another choice of orbitals often changes a share by 10 to 60% of itself, and typically moves a centre by 0.1 eV, or by 0.3 for an early metal's d and 0.7 for a metal's p."}, "notes": ["Our DFT code projects the states on free atoms' orbitals, made orthogonal by Löwdin's method, and our own script averages over energy, so counts and shares are approximate.", "A shell's centre is the mean energy of the middle 80% of its filled states, over all its element's atoms, and its marks are the means around their 10% and 90% points. Its count includes its share of the bonds, so a formally empty shell has one too.", "Energies are from the Fermi level, and states are counted down to −12 eV, or −17 for Nd 5d, As 4s and As 4p. A shell may have gaps between its marks, so its centre is a mean and needn't be a level. Weight in a distant band can pull a mark far out, and the centre too.", "Densities of states are of both spins, and are converged to about 5%, except beside narrow peaks and in dips. Those at the Fermi level are averaged over about 0.1 eV, so beside a steep edge they take in its tail.", "The rest of the states lies in shells that aren't named, such as most elements' outer s, or in no orbital, as between the atoms. Most metals' empty p shells aren't projected on, so their neighbours' counts and shares take in part of that weight.", "The d shell of Nd is wide enough to take in part of the neighbours' states, so its weight in the filled states and at the Fermi level can be too high.", "The remaining notes are on the crystal's structure and ground state.", "A real form can lie above another if it is made at high pressure or temperature. DFT can also misrank two forms, as r²SCAN puts rutile above anatase, and hcp Co above bcc.", "Nd is calculated as trivalent, with its 4f electrons held in the core, so their moment and levels are left out. Its PAW file is pslibrary's, regenerated with an added f projector that was set by agreement with VASP."], "caution": "The crystal's structure or ground state is in some doubt; see the notes after the results.", "values": {"filled_shells": {"Nd 5d": {"electrons_per_atom": 2.2, "centre_eV": null, "lower_mark_eV": null, "upper_mark_eV": -0.7}, "Ag 4d": {"electrons_per_atom": 9.8, "centre_eV": -4.64, "lower_mark_eV": -5.6, "upper_mark_eV": -3.0}, "As 4s": {"electrons_per_atom": 1.6, "centre_eV": -10.55, "lower_mark_eV": -11.9, "upper_mark_eV": -6.5}, "As 4p": {"electrons_per_atom": 3.7, "centre_eV": -2.53, "lower_mark_eV": -5.3, "upper_mark_eV": -0.7}}, "states_at_the_fermi_level_per_eV_per_atom": 0.21, "mean_states_per_eV_per_atom_in_ranges_from_the_fermi_level": {"−1.5 to 0 eV": 0.59, "−0.3 to 0 eV": 0.16, "0 to 0.3 eV": 0.19, "0 to 1.5 eV": 0.15}, "shares_at_the_fermi_level_percent": {"As 4p": 69, "Nd 5d": 17, "Ag 4d": 6, "As 4s": 5, "the rest": 4}, "states_at_the_fermi_level_per_eV_per_atom_of_its_element": {"Nd 5d": 0.14, "Ag 4d": 0.049, "As 4s": 0.022, "As 4p": 0.29}}, "structure": {"origin_choice": 2, "cell": {"a": 4.033, "c": 10.68}, "sites": [["Nd", "2c", 0.25, 0.25, 0.2727], ["Ag", "2a", 0.75, 0.25, 0], ["As", "2b", 0.75, 0.25, 0.5], ["As", "2c", 0.25, 0.25, 0.8239]], "relaxed_in": "r²SCAN", "starting_structure": "a measured one from the Crystallography Open Database"}, "ground_state": {"method": "r²SCAN", "program": "our DFT code", "energy_above_hull_meV_per_atom": 12, "magnetic_order_without_4f_moments": "none"}, "notes_on_the_results": {"notes": ["Part of Nd 5d lies far down, among the s bands, which pull its lower mark down to −9.1 eV, and can pull its centre too, which comes out at −2.69 eV, so neither is given as a value.", "Within 1.5 eV of the Fermi level the density of states, per eV and atom and averaged over about 0.1 eV, is highest (0.91) at the lower end of that range. Within 1.5 eV of the Fermi level it is lowest (0.10) at +0.60 eV.", "The remaining notes are on the crystal's structure and ground state.", "The crystal's relaxation began in space group Pmmn with 8 atoms in the primitive cell, and ended within 0.03 Å of the higher symmetry of space group P4/nmm.", "The crystal lies 12 meV per atom above another structure of this formula, one from the Materials Project in space group Pnma."]}, "run_times": {"this_property": ["Our DFT code, r²SCAN single point with density of states (8 atoms, 324 k-points, 1,536-point k-mesh for the density of states): 15 s on 16 vCPUs (AMD EPYC)."]}}